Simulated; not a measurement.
{"fragment": "RuO4", "formula": "RuO4", "covered_by": "N(CH3)2*, 4 in the cell, or 4.1 a nm²", "face": "CsCl-type RuSi(110)", "about": "Part of a network of reactions for the thermal atomic layer deposition of RuSi on itself. The slab was cut from the crystal at rev-vdW-DF2's lattice (a = 2.931 Å), and is 6.3 Å thick, with its lowest 50% of atoms held and Ru and Si outermost. In rev-vdW-DF2 it had the lowest surface energy of 8 endings of 5 low-index faces that aren't polar, each in its smallest cell, at chemical potentials midway between those of the film's equilibria with its two neighbouring solids. In rev-vdW-DF2's tests of this slab with Cl, CO and an adatom, a finer k-mesh than the energies' moved an energy of adsorption by up to 0.03 eV (1.5%), a wider cell (where the site was the same) by 0.02 eV (1.1%), and more held layers by 0.04 eV (2.2%), where the percentages are of those energies' mean size. The film is taken to be this form of the crystal, though it may grow in another, or be amorphous.", "method": "Plane-wave PAW DFT in our DFT code. rev-vdW-DF2 made the structures and vibrations, from starts that learned potentials proposed, and r²SCAN+rVV10, optB88-vdW and RPBE are single points on those structures. optB88-vdW is close kin to rev-vdW-DF2, so their agreement shows little. RPBE has no dispersion, so it binds large fragments too weakly, to the slab and to each other. A star marks what is adsorbed. Energies are electronic, with no zero-point energy unless they say so. PET-MAD ran with D3 dispersion. The slab is Ru32Si32, with its lowest 32 atoms held, in a cell of 0.97 nm² by 25 Å, with a dipole correction. Its k-mesh is 2×2 shifted for structures and 3×3 for energies, which are extrapolated from a Gaussian smearing of 0.2 eV. Each energy had a search for lower electronic states. rev-vdW-DF2's also tested for a magnet, and the other methods have spin only where it found one. In a bond or a structure the slab's atoms are marked (s) and the layer's (l), and z is from the slab's highest atom under the layer alone. Atoms count as bonded within 1.22 times the sum of their covalent radii plus 0.1 Å, and hollows of different stacking aren't told apart. Wavenumbers are with the slab held still, so by the reduced mass the stretch of a bond to one of its atoms is too low, by up to about half where that atom is much the lighter. The layer is held still too, so the stretch of a heavy atom's bond to one of its light atoms can be several times too low. The layer's copies are spectators, and whatever the equation names is added to them. Every structure has that same count, which stay whole on the slab but are arranged anew, and its energy is taken against the layer alone, as its own search arranged it, which needn't be the lowest way. What is added can squeeze the spectators into the rest of a small cell, which can cost more than on a wide face at this coverage. Only a metal atom that is added, bare or in a complex, may bond to spectators, and not if one of its ligands is their like. Any other bond to one counts as another species, and so as another step. Whether such a layer would form, or last at a process's temperature, isn't tested here.", "the_layer_alone_in_rev-vdW-DF2": {"copies_by_their_bonds": {"N to 1 Ru and 1 Si": 4}}, "known_errors": ["Against 9 binding energies of H, O and small molecules on Ru, Rh and Ir, derived from measurements, the mean absolute error was 0.33 eV (29% of the mean size) in rev-vdW-DF2, 0.49 (43%) in r²SCAN+rVV10, 0.33 (29%) in optB88-vdW and 0.29 (25%) in RPBE. In rev-vdW-DF2, all of them were too strong. RPBE's error is mostly that of NH₃ and two alkanes, which it binds too weakly or not at all. In rev-vdW-DF2, 7 differences between them of over 0.2 eV (0.61 on average) were 25% off, and 100% had the right sign. So rev-vdW-DF2 missed our pass mark (0.2 eV and 25%, with differences under 50% off and 85% right in sign). Trends between faces are barely tested. No measured case had a halogen, a precursor or a large ligand, or was on Mo or a compound.", "In all 26 whole reactions that were checked against tabulated enthalpies (of metal halides, carbonyls and RuO₄), all four methods put the way from the gaseous precursor to the film too far uphill, by a mean 1.6 to 1.9 eV a molecule (47% to 57% of the mean size). Their spread doesn't show this error, and how it's shared among the steps is unknown.", "That check is of clean faces. Among spectators only two values were checked, water's binding among O on Ru and CO's barrier to burning among O on Rh (with 0.44 of a layer, against the measured 0.5), and the mean absolute error was 0.18 eV (20% of the mean size) in rev-vdW-DF2, 0.33 (37%) in r²SCAN+rVV10, 0.18 (21%) in optB88-vdW and 0.27 (30%) in RPBE. These are too few for a pass.", "A lower arrangement may exist. A fragment that is no step's reactant has seldom had such a start.", "Of 161 random states and tops on covered faces, a search twice as long from another seed found one lower by over 0.1 eV for 29 (18%), by 1.12 eV at most, and only a higher one for 25. It found one for 1 of the 2 that had none.", "In 14 random cases with no spin in the narrower cells, VASP's r²SCAN+rVV10 gave the saddles' heights over their two ends within 0.008 eV of this program's on average (1.0% of their mean size), and 0.04 eV at worst."], "search": "The learned potential PET-MAD relaxed 56 starts, and then 80 changes to the lowest. The starts brought the free molecule down onto the layer or into a hole in it, or took its poses from the clean face, so a lower form may lie behind a barrier. Some were set aside, as a spectator rose out of contact with the slab (6 starts); it broke up (4 starts). Another learned potential relaxed the lowest again. DFT relaxed 5 of the proposed structures.", "reaction": "RuO4(g) → RuO4*", "its_energy_eV": {"covered": {"rev-vdW-DF2": -4.06, "r²SCAN+rVV10": -4.77, "optB88-vdW": -4.84, "RPBE": -1.83, "range": "3.01 eV, 78% of their mean size (0.78 eV without RPBE)", "signs": "agree"}, "clean": {"rev-vdW-DF2": -4.74, "r²SCAN+rVV10": -5.44, "optB88-vdW": -5.25, "RPBE": -3.15}}, "rise_from_the_clean_face_eV": {"rev-vdW-DF2": 0.68, "r²SCAN+rVV10": 0.67, "optB88-vdW": 0.41, "RPBE": 1.32, "range": "0.91 eV, 118% of their mean size (0.27 eV without RPBE)", "signs": "agree"}, "entrance": "PET-MAD pressed the molecule through the layer onto the slab and lifted it off in several ways, and DFT relaxed only the highest point of the lowest one or two, with the height of its centre held and springs that keep its bonds from stretching far, which can raise it. A point whose layer then moved by over 0.8 Å is passed over, so the easiest way in may be lower. It lay 5.9 Å from the slab, and at -0.82 eV against the free molecule in rev-vdW-DF2. So no clear barrier over the gas was seen, but the potential may hide one further in. The layer moved by up to 0.3 Å in that relaxation, so a point further in may lie higher.", "in_rev-vdW-DF2": {"bonded": "Ru to 1 Ru and 3 Si; O to 2 Ru and 1 Si; O to 1 Si (×2); O to 1 Ru and 1 Si; Ru to a spectator's N", "bonded_on_the_clean_face": "Ru to 1 Ru and 3 Si; O to 1 Si (×4)", "bonds_to_the_slab_Å": {"Ru1–Ru(s)": [2.38], "Ru1–Si(s)": [2.92, 2.98, 3.01], "O2–Si(s)": [1.71], "O2–Ru(s)": [2.07, 2.12], "O3–Si(s)": [1.7], "O4–Si(s)": [1.67], "O5–Si(s)": [1.68], "O5–Ru(s)": [2.29]}, "own_bonds_Å": {"Ru1–O2": 2.23, "Ru1–O3": 1.87, "Ru1–O4": 2.02, "Ru1–O5": 2.15}, "bader_charge_e": -3.93, "bader_charges_e": {"Ru1": 1.18, "O2": -1.27, "O3": -1.2, "O4": -1.29, "O5": -1.35}, "work_function_eV": {"the_layer_alone": 2.95, "with_it": 3.7}, "to_the_nearest_spectators_Å": ["Ru1–N(l) 2.22", "O4–H(l) 2.33", "O3–N(l) 2.54"], "structure_Å": "Ru1 0.00 0.00 1.64; O2 -1.67 -0.79 0.39; O3 1.82 0.19 2.04; O4 0.36 -1.98 1.79; O5 0.07 2.07 1.07; Si(s) -2.82 0.43 0.70; Si(s) 2.81 0.02 0.68; Si(s) 0.97 -2.40 0.29; Ru(s) 0.05 -0.24 -0.72; Ru(s) -1.63 -2.62 -0.57; Si(s) -0.91 2.59 -0.19; Ru(s) 1.78 2.05 -0.45; N(l) -2.01 0.51 2.42; H(l) 0.02 -3.71 3.31; N(l) 4.34 0.15 1.72"}, "doubts": ["Some of these results are doubtful; see the notes after them."], "notes_on_the_results": {"doubts": ["RuO4*, with the layer, moves an atom of the slab by about 1.3 Å, so it doesn't simply lie on the face as that was cut.", "In rev-vdW-DF2 4 of 5 starts of RuO4* didn't stay as they were. The lowest of those moved an atom of the surface by 1.9 Å, 0.56 eV below the given state, which may be short-lived."]}, "run_times": ["a search for a fragment's layers with the learned potential PET-MAD (136 atoms): 4,438 s on 16 vCPUs (AMD EPYC).", "anneals by molecular dynamics, and relaxations with a learned potential, and not DFT (100 atoms): 91 s on one shared H100.", "relaxations with a learned potential, and not DFT, 2 runs (100 to 105 atoms): 1 to 2 s each on one shared H100.", "rev-vdW-DF2 relaxation of a slab in our DFT code, 10 runs (100 to 105 atoms): 89 to 1,314 s each on 16 vCPUs (AMD EPYC, Intel Xeon).", "rev-vdW-DF2 single point on a slab in our DFT code, with a search for lower electronic states, 5 runs (100 to 105 atoms): 22 to 874 s each on 16 vCPUs (AMD EPYC, Intel Xeon).", "a search for a fragment's poses with the learned potential PET-MAD (69 atoms): 802 s on 16 vCPUs (AMD EPYC).", "a search for a fragment's poses among spectators with the learned potential PET-MAD (105 atoms): 1,735 s on 16 vCPUs (Intel Xeon).", "r²SCAN+rVV10 single point on a slab in our DFT code, with a search for lower electronic states, 3 runs (100 to 105 atoms): 101 to 153 s each on 16 vCPUs (AMD EPYC).", "optB88-vdW single point on a slab in our DFT code, with a search for lower electronic states, 3 runs (100 to 105 atoms): 31 to 43 s each on 16 vCPUs (AMD EPYC).", "RPBE single point on a slab in our DFT code, with a search for lower electronic states, 3 runs (100 to 105 atoms): 44 to 127 s each on 16 vCPUs (AMD EPYC, Intel Xeon).", "rev-vdW-DF2 force constants of an adsorbate by finite differences in our DFT code (105 atoms): 829 s on 16 vCPUs (Intel Xeon).", "rev-vdW-DF2 relaxation with a molecule's height held in our DFT code, with the learned potential PET-MAD choosing the steps, 2 runs (105 atoms): 154 to 449 s each on 16 vCPUs (AMD EPYC).", "rev-vdW-DF2 single point on a slab in our DFT code, with a search for lower electronic states (105 atoms): 595 s on 32 vCPUs (Intel Xeon).", "r²SCAN+rVV10 single point on a slab in our DFT code, with a search for lower electronic states (105 atoms): 186 s on 32 vCPUs (AMD EPYC).", "optB88-vdW single point on a slab in our DFT code, with a search for lower electronic states (105 atoms): 414 s on 32 vCPUs (Intel Xeon).", "RPBE single point on a slab in our DFT code, with a search for lower electronic states (105 atoms): 189 s on 32 vCPUs (Intel Xeon)."]}